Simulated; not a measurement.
{"material": "amorphous Ta₈₃Hf₁₁Ti₆ oxide", "nominal_atomic_percent": {"Hf": 3.22, "O": 70.72, "Ta": 24.3, "Ti": 1.76}, "how_its_cells_were_made": "The learned potential PET-MAD-S 1.6 cooled 6 melts of about 99 atoms (starting temperature 4300 to 4400 K) at 94 to 98 K/ps, with its pressure corrected to DFT's, to 45% of their starting temperature, and then to 300 K in a few ps. VASP, in r²SCAN+rVV10 without spin, then relaxed each glass's atoms and volume at 0 K. Springs kept the hot anions from pairing. So fast a quench leaves more disorder than a real glass has, and the composition may really crystallise or unmix.", "cell": "Number 6 of 6. One cell's values scatter about the glass's.", "atoms_in_the_cell": {"Hf": 3, "O": 70, "Ta": 24, "Ti": 2}, "structure": {"method": "A learned potential's quench, last relaxed in r²SCAN+rVV10 by our DFT code.", "cubic_cell_side_angstrom": 11.134, "positions_angstrom": {"Hf": [[7.02, 10.38, 9.82], [6.33, 2.02, 2.82], [10.27, 6.06, 1.53]], "O": [[4.68, 1.67, 6.88], [4.73, 3.36, 10.39], [7.94, 1.2, 9.74], [6.68, 10.64, 7.8], [7.57, 8.41, 10.17], [4.93, 9.33, 9.06], [5.12, 0.46, 2.38], [7.27, 4.33, 10.43], [8.42, 6.52, 8.88], [0.66, 3.37, 1.98], [0.55, 9.83, 2.8], [3.71, 8.03, 0.27], [8.43, 7.77, 6.76], [8.47, 5.37, 5.3], [1.34, 4.97, 9.0], [0.49, 11.11, 10.05], [7.42, 8.52, 4.32], [3.09, 10.25, 3.3], [4.46, 3.02, 2.9], [0.5, 6.01, 3.56], [8.95, 2.12, 5.91], [9.2, 10.05, 9.09], [3.04, 10.75, 0.37], [10.58, 8.25, 4.96], [5.93, 6.35, 3.9], [1.75, 0.09, 5.19], [6.78, 4.11, 2.95], [10.55, 0.49, 1.29], [10.95, 7.51, 8.6], [6.33, 5.34, 7.07], [5.22, 8.64, 2.57], [9.03, 10.65, 6.01], [4.41, 10.04, 6.21], [3.74, 4.04, 8.02], [3.52, 5.36, 2.68], [6.99, 0.72, 4.33], [8.54, 6.34, 2.86], [9.23, 10.28, 3.52], [1.0, 6.19, 0.7], [0.83, 5.92, 6.26], [10.17, 3.88, 4.15], [9.36, 4.26, 1.83], [2.04, 3.66, 4.19], [10.42, 8.9, 11.13], [5.8, 10.08, 0.3], [9.17, 6.58, 0.02], [5.73, 6.62, 9.46], [2.21, 2.31, 10.0], [2.09, 8.34, 5.07], [10.85, 1.31, 3.68], [4.16, 4.84, 5.58], [2.98, 11.0, 8.45], [6.48, 3.04, 8.2], [8.56, 10.73, 0.33], [2.82, 7.46, 8.27], [2.68, 4.22, 0.7], [3.4, 5.91, 10.35], [8.07, 8.76, 1.77], [10.48, 7.91, 2.29], [2.34, 1.46, 2.27], [6.5, 6.58, 1.05], [2.3, 7.71, 2.38], [8.52, 2.07, 2.94], [9.21, 4.4, 7.73], [5.96, 3.26, 5.07], [0.44, 3.27, 6.44], [6.63, 2.1, 0.85], [5.38, 0.87, 9.57], [9.86, 2.45, 0.03], [10.26, 1.62, 8.64]], "Ta": [[8.79, 0.77, 4.52], [9.98, 2.8, 7.28], [4.5, 10.11, 1.55], [4.9, 11.13, 7.73], [8.06, 5.86, 7.07], [5.27, 3.54, 6.85], [9.43, 8.28, 9.66], [0.57, 4.52, 4.92], [8.9, 8.91, 5.36], [4.24, 7.71, 9.59], [10.18, 2.45, 1.92], [6.81, 7.64, 2.69], [2.61, 3.34, 2.36], [7.3, 6.16, 10.52], [2.79, 6.35, 1.09], [9.7, 9.7, 1.67], [3.12, 4.02, 9.77], [2.26, 0.45, 10.02], [6.46, 2.48, 10.14], [5.03, 4.74, 3.96], [1.33, 0.3, 3.38], [1.23, 6.47, 8.0], [0.88, 7.93, 3.62], [9.81, 0.7, 10.4]], "Ti": [[3.04, 9.88, 5.08], [8.41, 4.69, 3.55]]}}, "density": {"method": "The volume that VASP's r²SCAN+rVV10 gave after the learned potential's quench.", "known_error": "It was 4% from the measured density (root mean square) in 45 oxide glasses and dense films.", "g_per_cm3": 7.33}, "thermal_conductivity": {"method": "Calculated by the harmonic theory of Allen and Feldman, in r²SCAN+rVV10 without spin, by our plane-wave PAW DFT code. That relaxed the cell's atoms again at its volume, to 0.003 eV/Å, and found its force constants by perturbation theory, at 500 eV and Γ. They were interpolated to 4×4×4 wavevectors, with the long-ranged forces of the Born charges. A mode's diffusivity sums its couplings to the others by the heat flux, and we gave that sum's delta function a Gaussian's standard deviation of 1.1 meV, which is four spacings of the lower half of the modes. The modes have Bose–Einstein statistics, and the structure is frozen at every temperature. Anharmonicity, the long free paths of sound waves, any electrons' heat and a film's interfaces are left out.", "known_error": "It usually reads low, and it failed its check on films. For about 55 bulk oxide glasses at room temperature, it gave a median 0.8 of the measured value, and 0.65 to 1.1 for eight in ten. About a quarter of those were measured as diffusivities, which we multiplied by our own heat capacities. For 19 oxide and nitride films the median was 0.8 too, but that range was 0.5 to 1.6, and it predicted the changes between one laboratory's films no better than assuming none. In–Zn and In–Ga–Zn oxides read 0.45 to 0.75, and no oxide of Hf or Zr could be checked. Other temperatures are nearly unchecked, and the cold values can be much lower still, as Si₃N₄'s was at 100 K.", "at_300_k_w_per_m_k": 0.642, "along_x_y_and_z_at_300_k_w_per_m_k": [0.611, 0.679, 0.636], "by_temperature_w_per_m_k": {"100 K": 0.341, "150 K": 0.456, "200 K": 0.538, "250 K": 0.597, "300 K": 0.642, "400 K": 0.701, "500 K": 0.735, "600 K": 0.757}}, "dielectric_response": {"method": "Perturbation theory in r²SCAN+rVV10 by our DFT code, on a shifted 2×2×2 mesh, with the ions' part from the harmonic modes at Γ. One soft mode can dominate that part in a cell.", "known_error": "These weren't themselves checked against measurements. In 356 oxide cells both constants were a median 2% above those of a method in VASP, whose static constant erred by about 25% against measured oxides. That one was 1.6 to 1.8 times too high for five of nine films with much La or Zr, and only 0.4 to 0.6 of the four highest measured constants, those of Nb₂O₅, SrTa₂O₆, LaLuO₃ and a bismuth borate.", "electronic_dielectric_constant": 4.22, "static_dielectric_constant": 17.6, "mean_born_charges_e": {"Hf": 5.36, "O": -2.45, "Ta": 6.09, "Ti": 4.54}}, "run_times": ["r²SCAN+rVV10 relaxation, perturbation theory with a field and Allen–Feldman sums in our DFT code (99 atoms): 599 s on 16 vCPUs (AMD EPYC)."]}